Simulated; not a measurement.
{"formula": "PtCuSb", "space_group": "Cmce", "property": "Mössbauer parameters", "of": {"nucleus": "121Sb"}, "method": {"name": "r²SCAN", "program": "dft", "known_error": "In our tests its isomer shifts missed 16 measured ones by 0.5 mm/s on average, and its quadrupole couplings missed 83 measured ones of various elements, three of them Sb's, by 10% in the median."}, "notes": ["The parameters are for atoms at rest. Velocities are for the γ ray of 37.13 keV. The coupling is eQVzz, for the ground level's tabulated quadrupole moment Q of −543 mb (Stone, IAEA, INDC(NDS)-0833, 2021).", "The isomer shift is against InSb, from the density at the nucleus by a straight line that is fitted to the measured shifts of 16 sites. In our tests that line put InSb itself at +0.47 mm/s, and not at zero. How well it ranks similar crystals hasn't been tested.", "Spin–orbit coupling is left out, which can move the gradients at and beside Pt and Sb. In our tests it moved some heavy elements' by next to nothing, and Bi's in Bi₂Se₃ by over half."], "values": {"sites": {"Sb": {"isomer_shift_mm_per_s": -0.42, "quadrupole_coupling_mm_per_s": -3.57, "Vzz_1e21_V_per_m2": 8.14, "asymmetry": 0.72, "Vzz_axis": "along a"}}}, "structure": {"cell": {"a": 5.395, "b": 12.031, "c": 6.507}, "sites": [["Pt", "8f", 0, 0.1179, 0.0641], ["Cu", "8e", 0.25, 0.4594, 0.25], ["Sb", "8f", 0, 0.1647, 0.4696]], "relaxed_in": "r²SCAN", "starting_structure": "a calculated one from the Alexandria database"}, "ground_state": {"method": "r²SCAN", "program": "dft", "energy_above_hull_meV_per_atom": 102, "magnetic_order": "none"}, "notes_on_the_results": {"notes": ["By Löwdin's projections, Sb's valence shell holds 1.75 s and 3.35 p electrons, of which the p orbital along the axis of Vzz holds 1.05 electrons, and the two across it 1.15 each on average. These counts move charge from anions to cations, so they compare only between sites with like neighbours, and to about 0.03 electron. In our tests an imbalance of under 0.2 electron followed the gradient poorly. In a few test crystals an s electron was worth about −19 mm/s of shift, and a p electron +1."]}, "run_times": {"this_property": ["r²SCAN single point with electric field gradients (12 atoms, 960 k-points): 31 s on 16 vCPUs (Intel Xeon).", "r²SCAN single point with electric field gradients (12 atoms, 384 k-points): 60 s on 4 vCPUs (Intel Xeon).", "r²SCAN single point (12 atoms, 384 k-points): 1.7 min on 4 vCPUs (Intel Xeon).", "Together these used 19 vCPU-minutes."]}}